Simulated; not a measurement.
{"formula": "EuPdSi", "space_group": "P2_13", "property": "orbital make-up of the electronic states", "method": {"name": "r²SCAN, with Löwdin's projections of the states", "program": "our DFT code", "known_error": "In our tests on 61 crystals, our DFT code and VASP agreed within 0.05 eV on a centre and 1 point on a share nine times in ten, but another choice of orbitals often changes a share by 10 to 60% of itself, and typically moves a centre by 0.1 eV, or by 0.3 for an early metal's d and 0.7 for a metal's p."}, "notes": ["Our DFT code projects the states on free atoms' orbitals, made orthogonal by Löwdin's method, and our own script averages over energy, so counts and shares are approximate.", "A shell's centre is the mean energy of the middle 80% of its filled states, over all its element's atoms, and its marks are the means around their 10% and 90% points. Its count includes its share of the bonds, so a formally empty shell has one too.", "Energies are from the Fermi level, and states are counted down to −12 eV, or −17 for Eu 5d and Si 3p. A shell may have gaps between its marks, so its centre is a mean and needn't be a level. Weight in a distant band can pull a mark far out, and the centre too.", "Densities of states are of both spins, and are converged to about 5%, except beside narrow peaks and in dips. Those at the Fermi level are averaged over about 0.1 eV, so beside a steep edge they take in its tail.", "The rest of the states lies in shells that aren't named, such as most elements' outer s, or in no orbital, as between the atoms. Most metals' empty p shells aren't projected on, so their neighbours' counts and shares take in part of that weight.", "The d shell of Eu is wide enough to take in part of the neighbours' states, so its weight in the filled states and at the Fermi level can be too high.", "These states are calculated without spin–orbit coupling, which would split Eu 4f.", "The remaining notes are on the crystal's structure and ground state.", "r²SCAN puts Eu's filled 4f levels too high, which narrows the gap of a compound of divalent Eu or closes it, and its volume can be 5% too small.", "r²SCAN can choose the wrong magnetic order in a metal."], "caution": "The crystal's structure or ground state is in some doubt; see the notes after the results.", "structure": {"cell": {"a": 6.425}, "sites": [["Eu", "4a", 0.1241, 0.1241, 0.1241], ["Pd", "4a", 0.4135, 0.4135, 0.4135], ["Si", "4a", 0.8313, 0.8313, 0.8313]], "relaxed_in": "r²SCAN", "starting_structure": "a calculated one from the Materials Project"}, "values": {"filled_shells": {"Eu 5d": {"electrons_per_atom": 1.5, "centre_eV": -2.64, "lower_mark_eV": -7.5, "upper_mark_eV": -0.4}, "Eu 4f": {"electrons_per_atom": 6.8, "centre_eV": -0.28, "lower_mark_eV": -0.4, "upper_mark_eV": -0.2}, "Pd 4d": {"electrons_per_atom": 9.2, "centre_eV": -3.87, "lower_mark_eV": -5.1, "upper_mark_eV": -2.5}, "Si 3p": {"electrons_per_atom": 2.8, "centre_eV": -2.72, "lower_mark_eV": -4.9, "upper_mark_eV": -0.6}}, "states_at_the_fermi_level_per_eV_per_atom": 0.48, "mean_states_per_eV_per_atom_in_ranges_from_the_fermi_level": {"−1.5 to 0 eV": 2.01, "−0.3 to 0 eV": 4.79, "0 to 0.3 eV": 0.38, "0 to 1.5 eV": 0.48}, "shares_at_the_fermi_level_percent": {"Eu 4f": 63, "Eu 5d": 14, "Si 3p": 14, "Pd 4d": 5, "the rest": 4}, "states_at_the_fermi_level_per_eV_per_atom_of_its_element": {"Eu 5d": 0.2, "Eu 4f": 0.91, "Pd 4d": 0.072, "Si 3p": 0.19}}, "ground_state": {"method": "r²SCAN", "program": "our DFT code", "energy_above_hull_meV_per_atom": 0, "magnetic_order": "ferromagnetic", "kind_of_order_is_decided_in_this_method": false}, "notes_on_the_results": {"notes": ["Within 1.5 eV of the Fermi level the density of states, per eV and atom and averaged over about 0.1 eV, is highest (8.51) at −0.30 eV. It stays above half of that from −0.42 to −0.12 eV. Within 1.5 eV of the Fermi level it is lowest (0.31) at +0.10 eV.", "The remaining notes are on the crystal's structure and ground state.", "The magnetic order is undecided, since the lowest states are too close to rank with confidence."]}, "run_times": {"this_property": ["Our DFT code, r²SCAN single point with density of states (12 atoms, 6×6×6 k-mesh, 10×10×10 k-mesh for the density of states, spin-polarised): 74 s on 16 vCPUs (AMD EPYC)."]}}